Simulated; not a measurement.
{"formula": "Nb3Ru3Ir2", "space_group": "Pmmm", "property": "plasma frequency and Fermi velocity", "method": {"name": "r²SCAN", "program": "The DFT code and BoltzTraP2 26.3.1", "known_error": "In our tests on 28 metals, its plasma frequencies missed the measured ones by 13% in the median and were mostly too high, most of all in the magnets Fe and FeSn, at 1.7 and 2.6 times the measured."}, "notes": ["BoltzTraP2 interpolated the bands from 693 irreducible k-points. The sums over the Fermi surface are at 300 K, without spin–orbit coupling. The plasma frequency is Drude's, unscreened. All electrons are taken to have one mean free path λ, which isn't calculated. Correlations that make electrons heavier are left out."], "values": {"plasma_frequency_eV": 4.95, "rms_fermi_velocity_1e5_m_per_s": 4.85, "resistivity_times_mean_free_path_1e-16_ohm_m2": 10.7, "lowest_plasma_frequency_eV": 4.05, "highest_plasma_frequency_eV": 5.36, "resistivity_times_mean_free_path_along_best_axis_1e-16_ohm_m2": 8.68, "resistivity_times_mean_free_path_along_worst_axis_1e-16_ohm_m2": 16.4}, "structure": {"cell": {"a": 3.786, "b": 3.948, "c": 8.191}, "sites": [["Nb", "1a", 0, 0, 0], ["Nb", "2r", 0, 0.5, 0.2767], ["Ru", "1c", 0, 0, 0.5], ["Ru", "1f", 0.5, 0.5, 0], ["Ru", "1h", 0.5, 0.5, 0.5], ["Ir", "2s", 0.5, 0, 0.2558]], "relaxed_in": "r²SCAN", "starting_structure": "a calculated one from the Alexandria database"}, "ground_state": {"method": "r²SCAN", "program": "dft", "energy_above_hull_meV_per_atom": 41, "magnetic_order": "none"}, "notes_on_the_results": {"notes": ["The plasma frequency is 5.36 eV along a, 5.33 along b and 4.05 along c, with a root mean square of 4.95. On their own k-mesh, these sums have 0.61 states per eV and atom at the Fermi level.", "The resistivity times λ is 8.68 × 10⁻¹⁶ Ω m² along a, 9.53 along b and 16.4 along c, with a harmonic mean of 10.7."]}, "run_times": {"this_property": ["r²SCAN single point with band energies (8 atoms, 360 k-points, bands at 115 k-points): 29 s on 4 vCPUs (Intel Xeon).", "r²SCAN single point with band energies, 4 runs (8 atoms, 360 k-points): from 8 s (bands at 294 k-points) to 16 s (bands at 320 k-points) on 16 vCPUs (AMD EPYC), summing to 49 s.", "BoltzTraP2, band interpolation and Boltzmann transport, 3 runs (8 atoms, 11 bands): from 6 s (294 irreducible k-points) to 10 s (693 irreducible k-points) on 4 vCPUs (AMD EPYC), summing to 23 s.", "Together these used 17 vCPU-minutes."]}}